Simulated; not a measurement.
{"formula": "NdAl3(BO3)4", "space_group": "R32", "property": "Raman spectrum", "method": {"name": "harmonic modes at Γ, from force constants, Born charges and Raman tensors by perturbation theory in r²SCAN, with Placzek's formula for a powder's areas at 532 nm and 300 K, off resonance", "program": "Our DFT code, with our own scripts for the modes, their symmetries and their areas", "known_error": "In our tests on 40 insulators, half of 110 measured Raman lines were met within 1.4%, and nine in ten within 7%; the line of largest area was the one that is measured strongest in 8 of 10 crystals (whose spectra we took from memory), and no efficiency was set against a measured one."}, "notes": ["Strongest means of largest area. Widths aren't calculated, and a narrow line may stand taller.", "Only a few kinds of bond are examined in naming a mode's motion, so it may also stretch others.", "Our tests of these vibrations against measurement had no crystal with a partly filled 4f shell in the core.", "The remaining notes are on the crystal's structure and ground state.", "Nd is calculated as trivalent, with its 4f electrons held in the core, so their moment and levels are left out. Its PAW file is pslibrary's, regenerated with an added f projector that was set by agreement with VASP.", "The gap in r²SCAN is usually too narrow, but the 4f levels that are left out, above all Pr's and Tb's, can really lie inside a wide gap, and make the real one narrower still."], "values": {"lines_allowed_by_symmetry": 26, "strongest_line_cm-1": 1023, "strongest_line_percent_of_area": 24, "strongest_line_efficiency_1e-9_per_cm_per_sr": 11, "total_efficiency_1e-9_per_cm_per_sr": 47, "lines": [{"frequency_cm-1": 108, "symmetry": "E", "area_percent_of_strongest": 4, "kinetic_energy_and_motion": "Nd 55%, O 31%"}, {"frequency_cm-1": 217, "symmetry": "E", "area_percent_of_strongest": 11, "kinetic_energy_and_motion": "O 76%; shifts BO₃ groups"}, {"frequency_cm-1": 253, "symmetry": "A1", "area_percent_of_strongest": 2, "kinetic_energy_and_motion": "O 64%, Al 22%; shifts BO₃ groups"}, {"frequency_cm-1": 257, "symmetry": "E", "area_percent_of_strongest": 5, "kinetic_energy_and_motion": "O 72%, Al 19%"}, {"frequency_cm-1": 302, "symmetry": "E", "area_percent_of_strongest": 46, "kinetic_energy_and_motion": "O 70%, Al 19%; turns BO₃ groups"}, {"frequency_cm-1": 334, "symmetry": "E", "area_percent_of_strongest": 12, "kinetic_energy_and_motion": "O 82%; turns BO₃ groups"}, {"frequency_cm-1": 371, "symmetry": "E", "area_percent_of_strongest": "<1", "kinetic_energy_and_motion": "O 57%, Al 39%"}, {"frequency_cm-1": 379, "symmetry": "A1", "area_percent_of_strongest": 14, "kinetic_energy_and_motion": "O 59%, Al 39%"}, {"frequency_cm-1": 411, "symmetry": "E", "area_percent_of_strongest": 31, "kinetic_energy_and_motion": "O 55%, Al 30%"}, {"frequency_cm-1": 418, "symmetry": "E", "area_percent_of_strongest": 32, "kinetic_energy_and_motion": "O 89%; turns BO₃ groups"}, {"frequency_cm-1": 468, "symmetry": "E", "area_percent_of_strongest": 8, "kinetic_energy_and_motion": "O 56%, Al 33%; stretches Al–O"}, {"frequency_cm-1": 476, "symmetry": "E", "area_percent_of_strongest": 3, "kinetic_energy_and_motion": "Al 48%, O 45%; stretches Al–O"}, {"frequency_cm-1": 531, "symmetry": "E", "area_percent_of_strongest": 10, "kinetic_energy_and_motion": "O 56%, Al 42%; stretches Al–O"}, {"frequency_cm-1": 556, "symmetry": "A1", "area_percent_of_strongest": 5, "kinetic_energy_and_motion": "O 59%, Al 35%; stretches Al–O"}, {"frequency_cm-1": 610, "symmetry": "E", "area_percent_of_strongest": 17, "kinetic_energy_and_motion": "O 84%; bends BO₃ groups"}, {"frequency_cm-1": 667, "symmetry": "E", "area_percent_of_strongest": 9, "kinetic_energy_and_motion": "O 81%, B 16%; bends BO₃ groups"}, {"frequency_cm-1": 674, "symmetry": "A1", "area_percent_of_strongest": 16, "kinetic_energy_and_motion": "O 92%; bends BO₃ groups"}, {"frequency_cm-1": 698, "symmetry": "E", "area_percent_of_strongest": 5, "kinetic_energy_and_motion": "O 74%, B 22%; bends BO₃ groups"}, {"frequency_cm-1": 760, "symmetry": "E", "area_percent_of_strongest": 46, "kinetic_energy_and_motion": "B 51%, O 47%; bends BO₃ groups"}, {"frequency_cm-1": 949, "symmetry": "A1", "area_percent_of_strongest": 3, "kinetic_energy_and_motion": "O 98%; stretches B–O symmetrically"}, {"frequency_cm-1": 990, "symmetry": "E", "area_percent_of_strongest": 1, "kinetic_energy_and_motion": "O 97%; stretches B–O symmetrically"}, {"frequency_cm-1": 1023, "symmetry": "A1", "area_percent_of_strongest": 100, "kinetic_energy_and_motion": "O 99%; stretches B–O symmetrically"}, {"frequency_cm-1": 1230, "symmetry": "E", "area_percent_of_strongest": 1, "kinetic_energy_and_motion": "B 73%, O 26%; stretches B–O antisymmetrically"}, {"frequency_cm-1": 1270, "symmetry": "E", "area_percent_of_strongest": 1, "kinetic_energy_and_motion": "B 68%, O 32%; stretches B–O antisymmetrically"}, {"frequency_cm-1": 1277, "symmetry": "A1", "area_percent_of_strongest": 6, "kinetic_energy_and_motion": "B 72%, O 28%; stretches B–O antisymmetrically"}, {"frequency_cm-1": 1367, "symmetry": "E", "area_percent_of_strongest": 30, "kinetic_energy_and_motion": "B 72%, O 27%; stretches B–O antisymmetrically"}], "optical_modes_by_where_symmetry_allows_them": {"Raman": "7A1", "infrared": "12A2", "Raman and infrared": "19E"}, "mean_electronic_permittivity": 3.13}, "structure": {"cell": {"a": 9.34, "c": 7.308}, "sites": [["Nd", "3a", 0, 0, 0], ["Al", "9d", 0.4437, 0, 0], ["B", "3b", 0, 0, 0.5], ["B", "9e", 0.5588, 0, 0.5], ["O", "9e", 0.1487, 0, 0.5], ["O", "9e", 0.4101, 0, 0.5], ["O", "18f", 0.0339, 0.8133, 0.1927]], "relaxed_in": "r²SCAN", "starting_structure": "a calculated one from the Materials Project"}, "ground_state": {"method": "r²SCAN", "program": "our DFT code", "energy_above_hull_meV_per_atom": 0, "magnetic_order_without_4f_moments": "none"}, "notes_on_the_results": {"notes": ["In the vibration at 1023 cm⁻¹, with the largest move of an atom taken as 0.1 Å, the first-order changes of length include +0.06 to +0.10 Å for B–O (1.36 to 1.39 Å long, and changing most at 1.36) and −0.09 to −0.04 Å for Al–O (1.85 to 1.95 Å long, and changing most at 1.85).", "For the three strongest lines, the sites with at least 15% of the kinetic energy are: O3 (60%) and O2 (29%) in the A1 line at 1023 cm⁻¹; B2 (51%) and O3 (37%) in the E line at 760 cm⁻¹; O3 (60%) and Al (19%) in the E line at 302 cm⁻¹. An element's sites are numbered in the structure's order.", "Polar modes are given at their transverse frequencies, with only the Raman area that is scattered within about 15 cm⁻¹ of those. Their longitudinal and oblique waves scatter at other frequencies, up to 1472 cm⁻¹, and are left out of the lines, the total and the shares.", "A separate calculation of its harmonic spectrum, by frozen waves, found no imaginary mode at its own wavevectors."]}, "run_times": {"this_property": ["Our DFT code, r²SCAN DFPT Γ-point phonons, permittivity and Born charges with their ground state (20 atoms, 4×4×4 k-mesh): 4.8 min on 16 vCPUs (Intel Xeon).", "Our DFT code, r²SCAN DFPT Raman tensors and χ⁽²⁾ with their ground state (20 atoms, 3×3×3 k-mesh, 4×4×4 k-mesh for the field's response in a reduced basis): 5.8 min on 16 vCPUs (AMD EPYC).", "Together these used 2.8 vCPU-hours."]}}